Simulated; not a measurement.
{"formula": "Ba2CuScO4", "space_group": "P4/mmm", "property": "infrared spectrum", "method": {"name": "r²SCAN, from the harmonic vibrations at Γ and the Born charges", "program": "dft", "known_error": "In our tests of r²SCAN on 200 measured infrared and Raman lines of 41 crystals, half of the frequencies were within 1.6% and nine in ten within 7%, soft ones worst, but no intensity was compared with a measurement."}, "notes": ["By symmetry, the optical modes are 2A1g + 2Eg, seen in Raman spectra alone; 4A2u + 5Eu, seen in infrared spectra alone; and B2u, seen in neither.", "Only a few kinds of bond are examined in naming a mode's motion, so it may also stretch others.", "The lines are at their harmonic, transverse frequencies. Stability away from Γ wasn't calculated. Intensities are areas, averaged over directions and for a mole of the formula as it's written. A relative one has the largest as 100, and is null where symmetry forbids the line. Brackets give the direction of the field that is absorbed. Only the main shares of the kinetic energy are given.", "The remaining notes are on the crystal's structure and ground state.", "r²SCAN puts Cu's and Ag's filled d levels too high, so such a compound's gap is typically 0.8 to 1.5 eV too narrow, and can close."], "values": {"infrared_active_lines": 9, "strongest_line_cm-1": 294, "its_intensity_km_per_mol": 1767, "total_intensity_km_per_mol": 6475, "highest_polar_longitudinal_frequency_cm-1": 728, "lines": [{"frequency_cm-1": 79, "symmetry": "Eg", "relative_intensity": null, "raman_active": true, "kinetic_energy": "Ba 100%"}, {"frequency_cm-1": 104, "symmetry": "Eu (⊥ c)", "relative_intensity": 27, "raman_active": false, "kinetic_energy": "Cu 60%, Ba 27%", "motion": "shifts CuO₂ groups"}, {"frequency_cm-1": 147, "symmetry": "A1g", "relative_intensity": null, "raman_active": true, "kinetic_energy": "Ba 100%"}, {"frequency_cm-1": 150, "symmetry": "A2u (∥ c)", "relative_intensity": 11, "raman_active": false, "kinetic_energy": "Ba 37%, Cu 35%, O 19%"}, {"frequency_cm-1": 175, "symmetry": "Eg", "relative_intensity": null, "raman_active": true, "kinetic_energy": "O 100%", "motion": "turns CuO₂ groups"}, {"frequency_cm-1": 176, "symmetry": "Eu (⊥ c)", "relative_intensity": 32, "raman_active": false, "kinetic_energy": "O 47%, Sc 27%, Cu 16%"}, {"frequency_cm-1": 214, "symmetry": "A2u (∥ c)", "relative_intensity": 14, "raman_active": false, "kinetic_energy": "Sc 68%, Cu 18%", "motion": "stretches Sc–O"}, {"frequency_cm-1": 240, "symmetry": "Eu (⊥ c)", "relative_intensity": 0, "raman_active": false, "kinetic_energy": "O 89%", "motion": "bends CuO₂ groups"}, {"frequency_cm-1": 248, "symmetry": "B2u", "relative_intensity": null, "raman_active": false, "kinetic_energy": "O 100%"}, {"frequency_cm-1": 294, "symmetry": "Eu (⊥ c)", "relative_intensity": 100, "raman_active": false, "kinetic_energy": "Sc 55%, O 44%"}, {"frequency_cm-1": 360, "symmetry": "A2u (∥ c)", "relative_intensity": 67, "raman_active": false, "kinetic_energy": "O 80%"}, {"frequency_cm-1": 513, "symmetry": "Eu (⊥ c)", "relative_intensity": 71, "raman_active": false, "kinetic_energy": "O 93%", "motion": "stretches Sc–O"}, {"frequency_cm-1": 659, "symmetry": "A2u (∥ c)", "relative_intensity": 44, "raman_active": false, "kinetic_energy": "O 73%, Cu 27%", "motion": "stretches Cu–O antisymmetrically"}, {"frequency_cm-1": 683, "symmetry": "A1g", "relative_intensity": null, "raman_active": true, "kinetic_energy": "O 100%", "motion": "stretches Cu–O symmetrically"}]}, "structure": {"cell": {"a": 4.132, "c": 7.957}, "sites": [["Ba", "2g", 0, 0, 0.2675], ["Cu", "1c", 0.5, 0.5, 0], ["Sc", "1d", 0.5, 0.5, 0.5], ["O", "2e", 0, 0.5, 0.5], ["O", "2h", 0.5, 0.5, 0.2244]], "relaxed_in": "r²SCAN", "starting_structure": "a calculated one from the Materials Project"}, "ground_state": {"method": "r²SCAN", "program": "dft", "energy_above_hull_meV_per_atom": 0, "magnetic_order": "none"}, "notes_on_the_results": {"notes": ["The Born charges, as means over directions and each element's atoms, are 2.70 for Ba, 0.19 for Cu, 4.23 for Sc and −2.46 for O. A line's dipole needn't follow from the mean Born charges, since their principal values run from −0.75 to 2.07 for Cu and from −3.71 to −1.55 for O."]}, "run_times": {"this_property": ["r²SCAN DFPT Γ-point phonons, permittivity and Born charges with their ground state (8 atoms, 100 k-points, further k-points of its own for the field's response): 17 s on 16 vCPUs (AMD EPYC)."]}}